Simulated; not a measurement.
{"formula": "Na3Li2SbO5", "space_group": "C2/m", "property": "refractive index and optical absorption", "method": {"name": "r²SCAN by independent particles, moved to HSE06's gap, without excitons, local fields, phonons or spin–orbit coupling", "program": "dft", "known_error": "In our tests on 54 crystals with direct gaps over 1.2 eV, it missed the refractive index measured below the gap by 3% on average, while Abbe numbers were about a quarter too high, and absorption near the edge was often only half the measured."}, "notes": ["If p, d or f levels of Sb form a band edge, spin–orbit coupling mixes them, which can brighten a weak or forbidden transition, though not one that parity forbids, and can shrink the spread between polarisations.", "The remaining notes are on the crystal's structure and ground state.", "The gap in r²SCAN is typically 20 to 30% too narrow, by our tests."], "structure": {"cell": {"a": 10.134, "b": 4.226, "c": 6.348, "beta": 107.93}, "sites": [["Na", "2a", 0, 0, 0], ["Na", "4i", 0.2996, 0, 0.1646], ["Li", "4i", 0.3086, 0, 0.6125], ["Sb", "2c", 0, 0, 0.5], ["O", "2d", 0, 0.5, 0.5], ["O", "4i", 0.1447, 0, 0.3517], ["O", "4i", 0.1484, 0, 0.7898]], "relaxed_in": "r²SCAN", "starting_structure": "a calculated one, made by putting other elements into a structure from the Materials Project or the Crystallography Open Database and relaxing it with the learned potential PET-OMat"}, "values": {"refractive_index_at_long_wavelengths": 1.69, "electronic_permittivity": 2.87, "refractive_index_at_589_nm": 1.72, "birefringence_at_long_wavelengths": 0.007, "birefringence_at_589_nm": 0.01, "abbe_number": 32, "onset_of_direct_absorption_at_1_per_μm_eV": 4.51, "onset_above_band_gap_eV": 0.49, "onset_of_direct_absorption_at_10_per_μm_eV": 4.99, "direct_absorption_at_589_nm_per_μm": 0, "efficiency_of_an_ideal_solar_cell_0.5_μm_thick_by_direct_absorption_percent": 0.0}, "ground_state": {"method": "r²SCAN", "program": "dft", "energy_above_hull_meV_per_atom": 49, "magnetic_order": "none"}, "notes_on_the_results": {"notes": ["Every transition is moved up by 1.09 eV, which makes the least direct gap 4.35 eV, as in HSE06. The band gap in HSE06 is 4.02 eV, and without phonons nothing is absorbed between the two.", "The transition across r²SCAN's least direct gap, at Γ, is forbidden or nearly so: its Kane energy 2|p|²/m is under 0.01 eV. The first transition at that point whose mean Kane energy is 1 eV or more lies 0.13 eV higher.", "Some polarisation reaches 1 per μm at 4.48 eV, and at 4.63 eV all of them do, a spread of 0.15 eV. The first polarisation lies along b and the last nearly perpendicular to the bc plane, 90° apart.", "Up to 11 eV, the mean ε₂, smoothed by 0.1 eV, has peaks of 1.8 at 6.5 eV and 4.2 at 9.9 eV.", "The onsets share the error of HSE06's gap. In our tests on crystals other than halides to which it gave 4 to 6 eV, HSE06 missed 14 measured band gaps by 0.4 eV on average, nearly always too narrow, and 28 edges of absorption by as much, either way."]}, "run_times": {"this_property": ["HSE06 single point with band energies (11 atoms, 72 k-points, bands at 4 k-points): 7 s on 16 vCPUs (AMD EPYC 9R45).", "r²SCAN single point with independent-particle optics (11 atoms, 120 k-points, 60-point k-mesh for the optics, 70 bands, k·p interpolation between the k-points): 33 s on 4 vCPUs (Intel Xeon).", "r²SCAN single point with independent-particle optics (11 atoms, 120 k-points, 1 k-point for the optics, 17 empty bands): 10 s on 4 vCPUs (Intel Xeon).", "Together these used 4.7 vCPU-minutes."]}}